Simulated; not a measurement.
{"formula": "Sr2CuSi2O7", "space_group": "P-42_1m", "property": "dielectric response", "method": {"name": "r²SCAN finite displacements for the vibrations and the Born charges, by forces and Berry phases, and HSE06 perturbation theory for the electronic permittivity, at 0 K, in its magnetic order", "program": "dft", "known_error": "In our tests of this method on magnetic insulators in which HSE06 gave a value, most of them with a U, the electronic permittivity was typically 5% from the measured one (12 crystals, whose mean errors reached 10%), and the static one typically 7% (15, many measured at room temperature, whose mean errors reached 21%)."}, "notes": ["Perturbation theory here doesn't take r²SCAN with spin, so the electronic permittivity is HSE06's, on the same structure.", "The indices and the reflectance, at normal incidence, hold well below the gap and above the vibrations, and the polarisability is by Clausius and Mossotti's relation. A single permittivity is a mean over directions, and the single index and the reflectance follow from the mean electronic permittivity. The principal indices are listed lowest first, and the birefringence is their spread.", "Tensors have x along a and y in the plane of a and b, and a Born tensor is that of the atom at its site's listed position, with a row for each direction of the field. An element's sites are numbered in the structure's order.", "The listed frequencies are harmonic, at Γ and transverse, with each degenerate set given once. Stability away from Γ wasn't calculated.", "The static permittivity is for a cell that keeps its shape, so it leaves out any part from a piezoelectric strain.", "The remaining notes are on the crystal's structure and ground state.", "r²SCAN can choose the wrong magnetic order, or give one to a crystal that really has none."], "caution": "Some of these results are doubtful; see the notes after them.", "structure": {"cell": {"a": 8.126, "c": 5.048}, "sites": [["Sr", "4e", 0.1662, 0.6662, 0.4919], ["Cu", "2a", 0, 0, 0], ["Si", "4e", 0.3637, 0.8637, 0.0363], ["O", "2c", 0, 0.5, 0.8488], ["O", "4e", 0.3651, 0.8651, 0.7194], ["O", "8f", 0.081, 0.1931, 0.8219]], "relaxed_in": "r²SCAN", "starting_structure": "a calculated one from the Materials Project"}, "values": {"static_permittivity": 8.74, "electronic_permittivity": 2.85, "ionic_permittivity": 5.89, "refractive_index": 1.69, "principal_refractive_indices": [1.654, 1.703, 1.703], "birefringence": 0.049, "reflectance_below_the_gap": 0.065, "electronic_polarisability_Å3_per_formula_unit": 15.2, "static_permittivity_tensor": [[9.08, 0, 0], [0, 9.08, 0], [0, 0, 8.05]], "electronic_permittivity_tensor": [[2.9, 0, 0], [0, 2.9, 0], [0, 0, 2.74]], "born_charges_e": [{"site": "Sr", "mean": 2.48, "tensor": [[2.42, 0.16, -0.01], [0.16, 2.42, -0.01], [-0.13, -0.13, 2.61]]}, {"site": "Cu", "mean": 2.13, "tensor": [[2.51, 0.15, 0], [-0.15, 2.51, 0], [0, 0, 1.36]]}, {"site": "Si", "mean": 3.12, "tensor": [[3.29, -0.17, -0.12], [-0.17, 3.29, -0.12], [0.02, 0.02, 2.79]]}, {"site": "O1", "mean": -2.03, "tensor": [[-2.26, 0.79, 0], [0.79, -2.26, 0], [0, 0, -1.58]]}, {"site": "O2", "mean": -1.8, "tensor": [[-1.62, -0.08, -0.01], [-0.08, -1.62, -0.01], [0.01, 0.01, -2.17]]}, {"site": "O3", "mean": -1.93, "tensor": [[-1.65, -0.61, 0.16], [-0.5, -2.58, 0.03], [0.08, 0.03, -1.56]]}], "infrared_active_frequencies_cm-1": [63, 104, 110, 125, 150, 169, 175, 187, 193, 202, 246, 268, 306, 320, 341, 397, 451, 460, 519, 553, 575, 662, 838, 902, 912, 959, 1002, 1004], "permittivity_that_each_adds": [0.03, 0.07, 1.17, 0.39, 0.01, 0.02, 0.99, 0.47, 0.48, 0.3, 0.28, 0.01, 0.07, 0.13, 0.0, 0.55, 0.03, 0.26, 0.0, 0.0, 0.08, 0.01, 0.1, 0.27, 0.02, 0.06, 0.01, 0.11], "other_optical_frequencies_cm-1": [62, 87, 90, 118, 144, 150, 151, 183, 228, 248, 257, 275, 359, 440, 448, 454, 462, 581, 647, 916, 920, 999, 1014], "highest_polar_longitudinal_frequency_cm-1": 1070}, "ground_state": {"method": "r²SCAN", "program": "dft", "energy_above_hull_meV_per_atom": 37, "magnetic_order": "antiferromagnetic"}, "notes_on_the_results": {"notes": ["Of the 5.89 that the ions add to the mean permittivity, 1.17 comes from the vibration at 110 cm⁻¹ (kinetic energy 66% Sr and 17% O), 0.99 from that at 175 cm⁻¹ (58% Sr, 31% O and 10% Si) and 0.55 from that at 397 cm⁻¹ (90% O). The polar vibrations' mean frequency, weighted by what each adds and taken over inverse squares, is 168 cm⁻¹.", "The lowest optical vibration's kinetic energy is 48% Sr and 45% Cu, and the highest one's 56% O and 44% Si.", "Where the gap without exact exchange is narrow or closed, as it is here, HSE06's electronic permittivity can be far off.", "For comparison, the crystal was relaxed again and calculated wholly in PBEsol, with a U of 7 eV on Cu. Its volume there is 0.8% smaller. That gives a mean electronic permittivity of 3.25 and a static one of 9.39, with the lowest vibration at 59 cm⁻¹. That relaxation, and any run in PBEsol with phonons or Berry phases, count in this record's times, but not in its values.", "The remaining notes are on the crystal's structure and ground state.", "Without a U, the gap in r²SCAN of a compound with moments on an open d shell can be several times too narrow."]}, "run_times": {"this_property": ["r²SCAN finite-difference Γ-point phonons with their ground state (24 atoms, 72 k-points, spin-polarised): 31 min on 16 vCPUs (AMD EPYC).", "r²SCAN single point with Berry-phase polarisation, 24 runs (24 atoms, 200 k-points, spin-polarised): 1.8 to 4.8 min each on 16 vCPUs (AMD EPYC), summing to 89 min.", "HSE06 single point (24 atoms, 24 k-points, spin-polarised): 55 s on 16 vCPUs (AMD EPYC).", "HSE06 DFPT permittivity and Born charges with their ground state (24 atoms, 24 k-points, spin-polarised): 16 min on 32 vCPUs (AMD EPYC).", "PBEsol+U single point, 4 runs (24 atoms, spin-polarised): from 10 s (16 k-points, light settings) to 20 s (24 k-points) on 4 vCPUs (AMD EPYC), summing to 56 s.", "PBEsol+U single point (24 atoms, 128 k-points, spin-polarised): 17 s on 16 vCPUs (AMD EPYC).", "PBEsol+U search for the lowest filling of the orbitals, 2 runs (24 atoms, 8 k-points, spin-polarised, light settings): 10 to 39 s each on 4 vCPUs (AMD EPYC).", "PBEsol+U relaxation (24 atoms, 24 k-points, spin-polarised, 6 steps): 20 s on 16 vCPUs (AMD EPYC).", "PBEsol+U single point with band energies, 2 runs (24 atoms, 128 k-points, spin-polarised): 22 s (bands at 24 k-points) and 28 s (bands at 42 k-points) on 16 vCPUs (AMD EPYC).", "PBEsol+U DFPT Γ-point phonons, permittivity and Born charges with their ground state (24 atoms, 48 k-points, 96-point k-mesh for the field's response in a reduced basis, spin-polarised): 46 min on 16 vCPUs (Intel Xeon).", "Together these used 54 vCPU-hours."]}}